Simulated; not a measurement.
{"formula": "K2N2Se", "space_group": "C2/c", "property": "band gap", "method": {"name": "HSE06, without phonons or spin–orbit coupling, but for the values that name the coupling", "program": "dft", "known_error": "In our tests on 150 semiconductors to which it gave 1 to 4 eV, HSE06 missed the measured gap by 0.3 eV on average, and was up to about 1 eV too narrow in ionic ones."}, "notes": ["In our tests on 16 gaps under 4 eV, HSE06 with the coupling was 0.2 eV narrower than measured on average, and it can be 1 eV narrower in an ionic crystal.", "Coordinates of k are in the reciprocal axes of the conventional cell."], "structure": {"cell": {"a": 9.508, "b": 5.525, "c": 9.506, "beta": 109.75}, "sites": [["K", "8f", 0.1244, 0.2456, 0.1256], ["N", "8f", 0.2297, 0.3317, 0.5207], ["Se", "4e", 0, 0.748, 0.25]], "relaxed_in": "r²SCAN+rVV10", "starting_structure": "a calculated one from the Alexandria database"}, "values": {"band_gap_eV": 2.78, "gap_type": "indirect", "valence_top_at": "zone-boundary point k = (1, 0, 0)", "conduction_bottom_at": "Γ", "least_direct_gap_eV": 2.86, "least_direct_gap_at": "Γ", "band_gap_with_spin_orbit_eV": 2.7}, "ground_state": {"method": "r²SCAN+rVV10", "program": "dft", "energy_above_hull_meV_per_atom": 0, "band_gap_eV": 1.97, "magnetic_order": "none"}, "notes_on_the_results": {"notes": ["The gap with spin–orbit coupling is HSE06's, less the 0.08 eV that the coupling takes from the gap in r²SCAN on this structure."]}, "run_times": {"this_property": ["HSE06 single point with band energies (10 atoms, 48 k-points, bands at 4 k-points): 20 s on 16 vCPUs (Intel Xeon).", "r²SCAN single point, 2 runs (10 atoms): 10 s (48 k-points) and 27 s (192 k-points) on 4 vCPUs (Intel Xeon).", "r²SCAN single point with band energies, 2 runs (10 atoms, 48 k-points): 13 s (bands at 17 k-points) and 27 s (bands at 78 k-points) on 4 vCPUs (Intel Xeon).", "r²SCAN+SOC single point with band energies (10 atoms, 48 k-points, with a search for the band edges over many further k-points): 16 s on 16 vCPUs (Intel Xeon).", "Together these used 15 vCPU-minutes.", "Of these, the runs added for a study of the band edges with spin–orbit coupling (methods run: r²SCAN, r²SCAN+SOC) used 9.4 vCPU-minutes.", "A calculation may also rest on runs that weren't added for it."]}}